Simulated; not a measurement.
{"material": "amorphous LuPrO₃ on monolayer WS₂", "family": "amorphous insulators on monolayer channels", "design": {"channel": "WS2", "host": "Lu", "guest": "Pr", "share": 0.5, "nitrogen": 0}, "what": "one periodic stack of partly crystallised LuPrO₃ and monolayer WS₂, with two interfaces", "formula": "Lu21Pr21W12H8O67S24", "method": "A stack is periodic, with one perfect trigonal prismatic sheet of 12 formula units between the two faces of a film of the insulator. The film was melted and quenched alone by the learned potential PET-MAD, with every mass set to 25 u, and four hydrogens on each face, which extra anions balance (two H₂O in an oxide). Restraints kept it within 21 Å, the anions apart, and each hydrogen on an anion near its face. That potential, with D3's dispersion, laid the sheet on the film and set the stack's height. Then r²SCAN+rVV10 relaxed its atoms for up to about eight steps at Γ, and r²SCAN at one other k-point lined up the sheet and the film's middle by the potentials at their atoms. The insulator's edges are medians over 6 cells of the glass alone, which PET-MAD quenched and r²SCAN relaxed. They are from PBE0 with 1/ε∞ of exact exchange, in one snapshot of PET-MAD's zero-point and 300 K vibrations. The sheet is cut from the 2H crystal, as r²SCAN+rVV10 relaxes that. Its edges are the free sheet's in HSE06, each moved as spin–orbit coupling moves r²SCAN's. The code is our DFT code, but for the crystal, the spin–orbit shifts and the glass's ε∞, which are VASP's.", "check_against_measurements": {"summary": "This method failed its check, against 20 barriers for holes by photoemission on MoS₂ and WS₂ of one or more layers. A change of insulator was 1.31 eV off (root mean square), where 0.5 was allowed and predicting no change gives 1.28. The values were 1.0 eV off, and the worst, one each of TiO₂ and ZnO, 2.5 eV. Three changes of channel on silica were 0.95 eV off, against 0.57. Six conduction edges by internal photoemission were from 0.4 eV too low to 1.4 eV too high. These figures are from before hydrogen was tethered to the anions in the melt. The channel's gap, which the barrier for electrons subtracts, is unchecked, as are the density, the permittivity and the bonds.", "properties": {}}, "known_limit": "Where our DFT code holds a lanthanide's 4f shell in the core, it uses pslibrary's PAW files with an added f projector. That projector was set by agreement with VASP, so a repeat in VASP isn't wholly independent.", "caveats": ["The barriers rest on the dipoles of the film's faces, which the potential and the assumed amount of hydrogen set, and the standard errors leave that out. The potential feels no long-range field, and nothing keeps a film unpolarised. So a stack's barriers are for the film's middle, between faces whose own can differ by 2 eV. An insulator that is grown on a sheet may meet it quite differently, and its screening of the sheet's gap isn't included.", "A stack has a gap if r²SCAN gives it over 0.3 eV at its one k-point. The others are averaged in, and the mean is unsound if they are the majority.", "The learned potential treated Pr as La. DFT has Pr with its 4f shell in the core, so the edges leave out any 4f levels.", "By our own rule, a cell is partly crystallised if its cations' strongest Bragg peak is over half a perfect crystal's. Glassy ones have 0.15 to 0.4 of it, and some lie between.", "The hybrid's gaps of these glasses can miss those of real films by about 2 eV either way. Silica's is 9.9 eV against a measured 8.9 (Afanas'ev and Stesmans, 2000).", "The quick quench leaves defects in some films, such as molecules of water, or silicon with under four anions."], "this_stack": {"electron_barrier_ev": 3.152, "hole_barrier_ev": 0.063, "r2scan_gap_at_one_k_point_ev": 1.134}, "mean_of_all_stacks": {"electron_barrier_ev": 3.296, "hole_barrier_ev": -0.086, "percent_with_a_gap": 100.0}, "partly_crystallised": true, "strongest_bragg_peak_of_the_cations": 0.603, "closest_pair_across_without_hydrogen": {"atoms": "S–O", "angstrom": 2.93}, "hydrogens_on_no_anion": 0, "oxygens_with_two_or_more_hydrogens": 0, "quench_ps": 14.7, "structure_from_learned_potential": {"lattice_angstrom": [[10.97, 0.0, 0.0], [-5.485, 9.5, 0.0], [0.0, 0.0, 24.125]], "sites_fractional": [["W", 0.1697, 0.6696, 0.0557], ["S", 0.8375, 0.3353, 0.9921], ["S", 0.8359, 0.3337, 0.1212], ["W", 0.3351, 0.0007, 0.0554], ["S", 0.0009, 0.6671, 0.9927], ["S", 0.0028, 0.6684, 0.1213], ["W", 0.1698, 0.1679, 0.0556], ["S", 0.837, 0.8339, 0.9903], ["S", 0.8343, 0.8342, 0.1203], ["W", 0.3363, 0.5021, 0.0549], ["S", 0.0029, 0.1695, 0.9914], ["S", 0.0009, 0.1663, 0.1195], ["W", 0.5019, 0.8345, 0.0543], ["S", 0.1682, 0.5018, 0.991], ["S", 0.1703, 0.5033, 0.1194], ["W", 0.5032, 0.335, 0.0554], ["S", 0.1681, 0.0005, 0.9911], ["S", 0.1702, 0.0028, 0.1211], ["W", 0.669, 0.6678, 0.0552], ["S", 0.3364, 0.334, 0.9907], ["S", 0.3362, 0.3362, 0.1195], ["W", 0.8353, 0.9997, 0.0548], ["S", 0.5025, 0.6675, 0.9898], ["S", 0.5026, 0.6688, 0.1197], ["W", 0.6705, 0.1675, 0.0555], ["S", 0.3343, 0.8349, 0.9899], ["S", 0.3377, 0.8362, 0.1201], ["W", 0.8355, 0.5011, 0.0568], ["S", 0.5035, 0.1678, 0.9908], ["S", 0.5037, 0.1671, 0.1192], ["W", 0.0024, 0.8351, 0.0565], ["S", 0.6703, 0.5007, 0.9907], ["S", 0.6677, 0.5014, 0.1208], ["W", 0.0031, 0.3354, 0.0562], ["S", 0.6705, 0.0025, 0.9898], ["S", 0.6695, 0.9998, 0.119], ["Pr", 0.2243, 0.9441, 0.5091], ["O", 0.4166, 0.5112, 0.7091], ["Lu", 0.2648, 0.3754, 0.4998], ["O", 0.7126, 0.7147, 0.2566], ["Pr", 0.5339, 0.806, 0.2626], ["Lu", 0.6022, 0.0701, 0.5272], ["O", 0.3604, 0.5885, 0.5309], ["Pr", 0.6625, 0.5754, 0.7154], ["Pr", 0.932, 0.4439, 0.5334], ["O", 0.8914, 0.1286, 0.6289], ["Pr", 0.2297, 0.1771, 0.3946], ["Pr", 0.5361, 0.1379, 0.2881], ["Lu", 0.0183, 0.5948, 0.6844], ["O", 0.0652, 0.7273, 0.8651], ["Lu", 0.902, 0.9991, 0.4724], ["Lu", 0.9119, 0.2626, 0.4073], ["O", 0.6928, 0.2917, 0.5268], ["O", 0.7014, 0.1898, 0.3662], ["O", 0.7465, 0.7889, 0.4439], ["O", 0.4922, 0.7737, 0.4471], ["Pr", 0.9918, 0.2414, 0.7142], ["Lu", 0.9165, 0.5372, 0.8108], ["O", 0.9584, 0.0475, 0.2563], ["Lu", 0.415, 0.9556, 0.6421], ["Lu", 0.5546, 0.6546, 0.3928], ["O", 0.8101, 0.9008, 0.5543], ["O", 0.1523, 0.3418, 0.2282], ["Pr", 0.6003, 0.3047, 0.4301], ["O", 0.6102, 0.6797, 0.6164], ["O", 0.5517, 0.3562, 0.6611], ["Pr", 0.8714, 0.7209, 0.5892], ["O", 0.1888, 0.351, 0.8722], ["O", 0.4521, 0.5967, 0.3118], ["O", 0.1698, 0.009, 0.3193], ["O", 0.3342, 0.1098, 0.8624], ["Pr", 0.8953, 0.8957, 0.3301], ["O", 0.432, 0.0791, 0.5731], ["O", 0.8843, 0.5176, 0.6122], ["O", 0.4292, 0.9149, 0.331], ["Lu", 0.3445, 0.2827, 0.7061], ["O", 0.6696, 0.5685, 0.5186], ["Lu", 0.6167, 0.9477, 0.7726], ["O", 0.3839, 0.2666, 0.4795], ["Lu", 0.1297, 0.9384, 0.6846], ["Lu", 0.2066, 0.8237, 0.3551], ["O", 0.2737, 0.6531, 0.248], ["O", 0.089, 0.9468, 0.5924], ["O", 0.8128, 0.4314, 0.7306], ["O", 0.2608, 0.3036, 0.3159], ["O", 0.7037, 0.8326, 0.724], ["Lu", 0.5992, 0.7288, 0.5244], ["O", 0.6615, 0.8594, 0.3456], ["O", 0.3387, 0.4805, 0.4167], ["Lu", 0.7095, 0.9188, 0.639], ["Lu", 0.5829, 0.9708, 0.4], ["O", 0.7722, 0.6234, 0.8036], ["Pr", 0.8809, 0.6798, 0.4427], ["O", 0.974, 0.1073, 0.3892], ["Pr", 0.5387, 0.447, 0.2898], ["O", 0.6113, 0.0359, 0.6887], ["Lu", 0.0715, 0.1312, 0.5931], ["Lu", 0.1889, 0.1635, 0.8336], ["Pr", 0.2521, 0.5398, 0.779], ["Pr", 0.3514, 0.5726, 0.6279], ["Pr", 0.8972, 0.2263, 0.8613], ["O", 0.1129, 0.9747, 0.7771], ["O", 0.2048, 0.2939, 0.7671], ["O", 0.1385, 0.4835, 0.6822], ["O", 0.798, 0.3673, 0.869], ["O", 0.1104, 0.673, 0.7649], ["O", 0.6592, 0.046, 0.2432], ["O", 0.4599, 0.2445, 0.3538], ["O", 0.2069, 0.7903, 0.6514], ["Pr", 0.8666, 0.8619, 0.7994], ["Pr", 0.5263, 0.3448, 0.5685], ["O", 0.2874, 0.3383, 0.5922], ["O", 0.8606, 0.4443, 0.4269], ["O", 0.1738, 0.6125, 0.3606], ["O", 0.7637, 0.0904, 0.4651], ["O", 0.5091, 0.3327, 0.7702], ["O", 0.9768, 0.7272, 0.3477], ["Lu", 0.2612, 0.6261, 0.4446], ["O", 0.3627, 0.0761, 0.7001], ["O", 0.0564, 0.9341, 0.4458], ["O", 0.7107, 0.3774, 0.2691], ["O", 0.4859, 0.0553, 0.4575], ["O", 0.9893, 0.0381, 0.8745], ["Pr", 0.8904, 0.4944, 0.3288], ["O", 0.5387, 0.8881, 0.5841], ["O", 0.0864, 0.1708, 0.5069], ["Pr", 0.5636, 0.287, 0.8551], ["O", 0.087, 0.4153, 0.471], ["O", 0.4037, 0.7874, 0.7885], ["O", 0.2282, 0.8047, 0.4394], ["O", 0.5877, 0.1244, 0.8004], ["Lu", 0.183, 0.1524, 0.2553], ["O", 0.3994, 0.2243, 0.2298], ["O", 0.9219, 0.7473, 0.6863], ["O", 0.6667, 0.5376, 0.3737], ["O", 0.0075, 0.6868, 0.52], ["O", 0.0125, 0.3946, 0.7983], ["Pr", 0.2672, 0.8913, 0.8115], ["O", 0.686, 0.8931, 0.8517], ["O", 0.1307, 0.1347, 0.6776], ["O", 0.986, 0.3433, 0.3207], ["Lu", 0.2228, 0.4804, 0.3102], ["Lu", 0.6096, 0.2352, 0.7213], ["Pr", 0.8881, 0.2044, 0.2412], ["O", 0.856, 0.0923, 0.7828], ["H", 0.1897, 0.3961, 0.1949], ["H", 0.2303, 0.6437, 0.2125], ["H", 0.4328, 0.232, 0.1923], ["H", 0.7626, 0.7289, 0.2221], ["H", 0.6162, 0.8273, 0.8767], ["H", 0.0478, 0.7309, 0.904], ["H", 0.9776, 0.9958, 0.9104], ["H", 0.2173, 0.3796, 0.9098]]}, "structure_after_r2scan": {"lattice_angstrom": [[10.97, 0.0, 0.0], [-5.485, 9.5, 0.0], [0.0, 0.0, 24.125]], "sites_fractional": [["W", 0.1711, 0.6619, 0.0549], ["S", 0.8387, 0.3272, 0.9909], ["S", 0.838, 0.3259, 0.1215], ["W", 0.3376, 0.9942, 0.0542], ["S", 0.0021, 0.6586, 0.9909], ["S", 0.0045, 0.6607, 0.1208], ["W", 0.1709, 0.1601, 0.054], ["S", 0.8382, 0.8258, 0.9896], ["S", 0.8368, 0.8265, 0.1198], ["W", 0.338, 0.4951, 0.0537], ["S", 0.0033, 0.1615, 0.9901], ["S", 0.0035, 0.1581, 0.1195], ["W", 0.5047, 0.8278, 0.0537], ["S", 0.1693, 0.4953, 0.9898], ["S", 0.1725, 0.4957, 0.1189], ["W", 0.5052, 0.3275, 0.0546], ["S", 0.1703, 0.9928, 0.9892], ["S", 0.1718, 0.995, 0.1199], ["W", 0.6707, 0.6596, 0.0543], ["S", 0.339, 0.3271, 0.9892], ["S", 0.3367, 0.3292, 0.1185], ["W", 0.8371, 0.9926, 0.0542], ["S", 0.5051, 0.661, 0.9886], ["S", 0.5042, 0.6611, 0.1191], ["W", 0.673, 0.1599, 0.0553], ["S", 0.3368, 0.8274, 0.9889], ["S", 0.3392, 0.829, 0.1194], ["W", 0.8371, 0.4925, 0.056], ["S", 0.5068, 0.1609, 0.9897], ["S", 0.5057, 0.1594, 0.1191], ["W", 0.0045, 0.8272, 0.0553], ["S", 0.6724, 0.493, 0.9896], ["S", 0.6699, 0.4936, 0.1204], ["W", 0.0043, 0.3272, 0.0556], ["S", 0.6721, 0.9948, 0.9887], ["S", 0.6714, 0.9916, 0.1193], ["Pr", 0.2239, 0.9671, 0.5086], ["O", 0.4224, 0.5133, 0.7109], ["Lu", 0.2677, 0.3798, 0.5019], ["O", 0.6791, 0.6928, 0.2503], ["Pr", 0.5364, 0.8113, 0.2635], ["Lu", 0.5974, 0.0691, 0.5245], ["O", 0.3682, 0.5962, 0.5309], ["Pr", 0.6684, 0.5724, 0.7161], ["Pr", 0.9234, 0.4563, 0.532], ["O", 0.896, 0.1289, 0.6316], ["Pr", 0.2285, 0.19, 0.3933], ["Pr", 0.524, 0.1406, 0.2861], ["Lu", 0.0194, 0.5963, 0.6841], ["O", 0.0797, 0.7388, 0.8651], ["Lu", 0.9013, 0.0068, 0.4703], ["Lu", 0.9228, 0.2859, 0.4128], ["O", 0.6873, 0.2896, 0.5274], ["O", 0.7132, 0.1967, 0.3561], ["O", 0.7567, 0.7986, 0.4383], ["O", 0.504, 0.7856, 0.4469], ["Pr", 0.0031, 0.2444, 0.7159], ["Lu", 0.9231, 0.5425, 0.8127], ["O", 0.9483, 0.0235, 0.2573], ["Lu", 0.4158, 0.9564, 0.6413], ["Lu", 0.5576, 0.6589, 0.3923], ["O", 0.8112, 0.9061, 0.5508], ["O", 0.097, 0.32, 0.2312], ["Pr", 0.5908, 0.3123, 0.4328], ["O", 0.6192, 0.6792, 0.6148], ["O", 0.5528, 0.3518, 0.6628], ["Pr", 0.8713, 0.729, 0.5911], ["O", 0.1661, 0.329, 0.8806], ["O", 0.4484, 0.6058, 0.3154], ["O", 0.1722, 0.0188, 0.319], ["O", 0.334, 0.1074, 0.8662], ["Pr", 0.9072, 0.8952, 0.337], ["O", 0.4277, 0.0798, 0.5721], ["O", 0.8765, 0.5216, 0.6141], ["O", 0.4299, 0.922, 0.3305], ["Lu", 0.349, 0.2851, 0.71], ["O", 0.6673, 0.5649, 0.5133], ["Lu", 0.6214, 0.947, 0.7724], ["O", 0.3757, 0.2544, 0.4817], ["Lu", 0.1333, 0.9418, 0.6846], ["Lu", 0.2113, 0.8327, 0.3628], ["O", 0.287, 0.6427, 0.2377], ["O", 0.0903, 0.9522, 0.5931], ["O", 0.8165, 0.4346, 0.7326], ["O", 0.2574, 0.3154, 0.3111], ["O", 0.7067, 0.8332, 0.7223], ["Lu", 0.603, 0.7296, 0.5231], ["O", 0.676, 0.8801, 0.3416], ["O", 0.3512, 0.4804, 0.4213], ["Lu", 0.7114, 0.924, 0.6393], ["Lu", 0.5905, 0.9821, 0.3968], ["O", 0.7785, 0.6259, 0.8045], ["Pr", 0.884, 0.684, 0.4424], ["O", 0.9714, 0.1238, 0.3823], ["Pr", 0.5198, 0.4442, 0.2909], ["O", 0.6136, 0.0355, 0.6886], ["Lu", 0.0744, 0.1365, 0.5939], ["Lu", 0.1849, 0.1553, 0.8365], ["Pr", 0.2566, 0.5483, 0.7733], ["Pr", 0.3608, 0.5747, 0.6278], ["Pr", 0.9082, 0.2313, 0.8596], ["O", 0.1166, 0.9802, 0.7767], ["O", 0.2098, 0.2961, 0.7717], ["O", 0.1451, 0.4879, 0.6819], ["O", 0.8056, 0.3715, 0.8734], ["O", 0.1156, 0.675, 0.7646], ["O", 0.6472, 0.0517, 0.2376], ["O", 0.4542, 0.2489, 0.3546], ["O", 0.2082, 0.7928, 0.6519], ["Pr", 0.8701, 0.8632, 0.7943], ["Pr", 0.5282, 0.3466, 0.5701], ["O", 0.2941, 0.3455, 0.5922], ["O", 0.8514, 0.4463, 0.4299], ["O", 0.2091, 0.6382, 0.3641], ["O", 0.7679, 0.1022, 0.4633], ["O", 0.518, 0.3361, 0.771], ["O", 0.9825, 0.7247, 0.3477], ["Lu", 0.274, 0.639, 0.4491], ["O", 0.3649, 0.071, 0.7042], ["O", 0.0597, 0.9457, 0.4346], ["O", 0.6897, 0.381, 0.2644], ["O", 0.4891, 0.0635, 0.4531], ["O", 0.9819, 0.0273, 0.8746], ["Pr", 0.8583, 0.4879, 0.3288], ["O", 0.539, 0.889, 0.5847], ["O", 0.0917, 0.1682, 0.5055], ["Pr", 0.5678, 0.2809, 0.8534], ["O", 0.0904, 0.4249, 0.4758], ["O", 0.4102, 0.7889, 0.7903], ["O", 0.2256, 0.8059, 0.4478], ["O", 0.5872, 0.1204, 0.8004], ["Lu", 0.1707, 0.1516, 0.2551], ["O", 0.3861, 0.2197, 0.2276], ["O", 0.9254, 0.7516, 0.6884], ["O", 0.6701, 0.5405, 0.3714], ["O", 0.0001, 0.6971, 0.5216], ["O", 0.0192, 0.3999, 0.7982], ["Pr", 0.2759, 0.8983, 0.8067], ["O", 0.6855, 0.878, 0.85], ["O", 0.1379, 0.1418, 0.6781], ["O", 0.9932, 0.3777, 0.3304], ["Lu", 0.2187, 0.4931, 0.3086], ["Lu", 0.616, 0.2358, 0.7206], ["Pr", 0.8655, 0.1717, 0.2761], ["O", 0.8573, 0.0931, 0.7827], ["H", 0.132, 0.3852, 0.2006], ["H", 0.2235, 0.6581, 0.2152], ["H", 0.4351, 0.2413, 0.1929], ["H", 0.7447, 0.7142, 0.2203], ["H", 0.6024, 0.7984, 0.865], ["H", 0.0567, 0.766, 0.8997], ["H", 0.9424, 0.9703, 0.9071], ["H", 0.2036, 0.3619, 0.9169]]}, "definitions": "The barrier for holes is the channel's valence edge less the insulator's, and that for electrons is the insulator's conduction edge less the channel's. By our own rule, the glass's valence edge passes over one filled level for every 20 anions, which in oxides usually puts it 0.2 to 0.7 eV under the highest, and with nitrogen can put it further. Its conduction edge passes over up to as many empty levels that are spread over fewer than ten atoms.", "run_times": ["r²SCAN and HSE06 on the channel in our DFT code, 2 runs (3 to 12 atoms): 22 to 28 s each on 16 vCPUs (AMD EPYC, Intel Xeon).", "melt, quench and vibrations of the glass with PET-MAD, 6 runs (95 atoms): 1,451 to 1,990 s each on 4 vCPUs (AMD EPYC).", "r²SCAN relaxation of the glass in our DFT code, 6 runs (95 atoms): 149 to 1,392 s each on 16 vCPUs (AMD EPYC, Intel Xeon).", "levels of the glass in our DFT code, once with HSE06 and twice with dielectric-dependent PBE0, 6 runs (95 atoms): 384 to 648 s each on 16 vCPUs (AMD EPYC).", "melt and quench of the film with PET-MAD, 16 runs (117 atoms): 1,520 to 2,003 s each on 4 vCPUs (AMD EPYC).", "relaxation of the sheet on the film with PET-MAD and D3, 16 runs (153 atoms): 268 to 1,030 s each on 4 vCPUs (AMD EPYC, Intel Xeon).", "r²SCAN+rVV10 relaxation of the stack in our DFT code, 15 runs (153 atoms): 112 to 202 s each on 16 vCPUs (AMD EPYC).", "r²SCAN+rVV10 relaxation of the stack in our DFT code, with no result as it stopped with an error, 2 runs: 18 s each on 16 vCPUs (AMD EPYC)."]}